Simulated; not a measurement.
{"formula": "Hf2Pd2AlSb", "space_group": "I-42d", "property": "effective masses", "method": {"name": "r²SCAN without spin–orbit coupling or phonons, as the bare bands' conductivity masses, averaged over each edge's carriers at 300 K", "program": "The DFT code and BoltzTraP2 26.3.1", "known_error": "In our tests against HSE06 with spin–orbit coupling, r²SCAN's mean masses were 8% off for the electrons of 12 semiconductors and 13% off for the holes of nine, which were mostly too light."}, "notes": ["A carrier's mass is the harmonic mean over directions.", "The distance to the next band is the least at one k-point, among the states within 0.1 eV of the edge.", "Coordinates of k are in the reciprocal axes of the conventional cell.", "The remaining notes are on the crystal's structure and ground state.", "In an intermetallic compound, boride, carbide or silicide of a transition metal, the gap in r²SCAN can be too wide as well as too narrow."], "values": {"electron_mass_mₑ": 0.58, "electron_masses_by_direction_mₑ": {"in the ab plane": 0.47, "along c": 1.0}, "electron_density_of_states_mass_mₑ": 0.71, "effective_density_of_conduction_states_at_300_K_per_cm3": 1.5e+19, "conduction_bottom_at": "Γ", "distance_to_the_next_conduction_band_eV": 0.0, "hole_mass_mₑ": 0.9, "hole_masses_by_direction_mₑ": {"in the ab plane": 0.87, "along c": 0.97}, "hole_density_of_states_mass_mₑ": 4.1, "effective_density_of_valence_states_at_300_K_per_cm3": 2.1e+20, "valence_top_at": "near k = (0.1, 0.1, 0)", "distance_to_the_next_valence_band_eV": 0.0}, "structure": {"cell": {"a": 6.245, "c": 12.492}, "sites": [["Hf", "8c", 0, 0, 0.2449], ["Pd", "8d", 0.2425, 0.25, 0.125], ["Al", "4a", 0, 0, 0], ["Sb", "4b", 0, 0, 0.5]], "relaxed_in": "r²SCAN", "starting_structure": "a calculated one from the Open Quantum Materials Database"}, "ground_state": {"method": "r²SCAN", "program": "dft", "energy_above_hull_meV_per_atom": 0, "magnetic_order": "none"}, "notes_on_the_results": {"notes": ["The valence band comes within 0.02 eV of its top at Γ too."]}, "run_times": {"this_property": ["r²SCAN single point with band energies, 2 runs (12 atoms, 5×5×5 k-mesh): 19 s (bands at 1 k-point) and 25 s (bands at 30 k-points) on 4 vCPUs (AMD EPYC).", "r²SCAN single point with band energies, 5 runs (12 atoms, 5×5×5 k-mesh): from 30 s (bands at 173 k-points) to 55 s (bands at 320 k-points) on 16 vCPUs (AMD EPYC), summing to 3.4 min.", "BoltzTraP2, band interpolation and Boltzmann transport (12 atoms, 7 bands, 672 irreducible k-points): 15 s on 4 vCPUs (AMD EPYC).", "Together these used 59 vCPU-minutes."]}}